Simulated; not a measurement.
{"material": "amorphous In₁₇Te₇₅Se₈", "nominal_atomic_percent": {"In": 17.0, "Se": 8.0, "Te": 75.0}, "how_its_cells_were_made": "A learned potential (a NEP) cooled 6 melts of about 100 atoms (starting temperature 1200 K) at 0.7 K/ps, under 0.3 GPa, and another, PET-MAD, annealed them. VASP, in r²SCAN+rVV10 without spin, then relaxed each glass's atoms and volume at 0 K. The melts were cooled under a load, which was chosen to bring six trial glasses near their measured densities. So fast a quench leaves more disorder than a real glass has, and the composition may really crystallise or unmix.", "cells": 6, "density": {"method": "The volume that VASP's r²SCAN+rVV10 gave after the learned potential's quench.", "known_error": "It was about 4% under the measured density in 32 chalcogenide glasses and films.", "g_per_cm3": 5.67}, "thermal_conductivity": {"method": "Calculated by the harmonic theory of Allen and Feldman, in r²SCAN+rVV10 without spin, by our plane-wave PAW DFT code. That relaxed each cell's atoms again at its volume, to 0.003 eV/Å, and found its force constants by perturbation theory, at 300 eV and Γ. They were interpolated to 4×4×4 wavevectors, with the long-ranged forces of the Born charges. Those forces are left out in cells 1, 4 and 5, and the levels there are smeared by 0.05 eV. A mode's diffusivity sums its couplings to the others by the heat flux, and we gave that sum's delta function a Gaussian's standard deviation of 0.26 to 0.28 meV, which is four spacings of the lower half of the modes. The modes have Bose–Einstein statistics, and the structure is frozen at every temperature. Anharmonicity, the long free paths of sound waves, any electrons' heat and a film's interfaces are left out.", "known_error": "It usually reads low, and it failed its check on changes. For about 35 chalcogenide glasses and films at room temperature, it gave a median of about 0.75 of the measured value, and 0.6 to 1.15 for eight in ten. Most bulk selenides read about 0.7, as did Ge₂Sb₂Te₅, the best-measured film, while one laboratory's films and two Te-rich glasses mostly read high. It followed the changes among bulk Ge–Ga–Se glasses, but among like tellurides it did worse than assuming none. Other temperatures are unchecked, and many such glasses soften or crystallise below 600 K.", "numerical_tests": "In tests on about ten chalcogenide cells, another k-point moved the value at 300 K by up to 4%, and the recommended 500 eV by about 1% at most. Leaving out the Born charges' forces lowered it by 2 to 6%. VASP's force constants, with our own sum, gave 7% more in one cell. Twice the atoms moved GeSe₂'s by −1 ± 3%.", "cautions": ["Some of these results are doubtful; see the notes after them."], "at_300_k_w_per_m_k": 0.136, "its_standard_error_over_the_cells": 0.003, "by_cell_at_300_k_w_per_m_k": {"1": 0.14, "2": 0.139, "3": 0.125, "4": 0.134, "5": 0.148, "6": 0.132}, "thermal_diffusivity_at_300_k_mm2_per_s": 0.12, "by_temperature_w_per_m_k": {"100 K": 0.128, "150 K": 0.133, "200 K": 0.135, "250 K": 0.136, "300 K": 0.136, "400 K": 0.137, "500 K": 0.137, "600 K": 0.137}, "notes_on_the_results": {"cautions": ["In cells 1 and 4, some interpolated modes away from Γ are imaginary, and are left out.", "Cell 1: Its response to a field was very uneven, or off by over 10% by the program's estimate, so it was run again without the field."]}}, "minimum_thermal_conductivity": {"method": "Cahill and Pohl's formula, for comparison, with the speeds of sound from Voigt's averages of VASP's r²SCAN+rVV10 elastic constants. For those a learned potential proposed how the ions follow a strain.", "known_error": "It reads high. For about 35 chalcogenides, the value at 300 K was a median 1.3 times the measured one, and 1.1 to 2.1 for eight in ten. Such cells' Young's moduli average about 14% under the measured ones, so the speeds are probably a little low.", "longitudinal_and_transverse_speeds_km_per_s": [2.24, 1.22], "at_300_k_w_per_m_k": 0.24, "at_high_temperature_w_per_m_k": 0.24}, "thermodynamics": {"method": "Our harmonic sums over the same r²SCAN+rVV10 modes of our DFT code, at constant volume.", "known_error": "They weren't checked against measurements. They leave out anharmonicity, expansion, the glass transition and the configurational entropy.", "heat_capacity_j_per_g_k": {"100 K": 0.172, "150 K": 0.188, "200 K": 0.195, "250 K": 0.199, "300 K": 0.201, "400 K": 0.203, "500 K": 0.203, "600 K": 0.204}, "vibrational_entropy_at_300_k_j_per_k_and_mole_of_atoms": 49.9, "zero_point_energy_mev_per_atom": 17.5}, "vibrations": {"method": "Our sums over the same harmonic r²SCAN+rVV10 modes and Allen–Feldman diffusivities of our DFT code, with the cells pooled. A participation ratio is 1 where all atoms share a mode's energy equally.", "known_error": "They weren't checked against measurements. In four cells of various glasses, VASP's wavenumbers agreed within about 5 cm⁻¹ (root mean square). So small a cell describes the lowest band poorly, and overstates a localised mode's participation ratio.", "columns": ["per cent of the modes", "their mean diffusivity in mm²/s", "per cent of the conductivity at 300 K", "their mean participation ratio at Γ", "per cent of the infrared intensity at Γ, by the Born charges of cells 2, 3 and 6"], "by_wavenumber_per_cm": {"0 to 20": [3.7, 0.456, 14.2, 0.43, 1.7], "20 to 40": [13.4, 0.253, 29.0, 0.49, 5.7], "40 to 60": [17.0, 0.172, 24.8, 0.49, 8.4], "60 to 80": [14.7, 0.116, 14.5, 0.42, 11.4], "80 to 100": [9.0, 0.075, 5.7, 0.27, 15.1], "100 to 120": [8.4, 0.05, 3.5, 0.19, 12.5], "120 to 140": [8.4, 0.045, 3.1, 0.22, 14.3], "140 to 160": [10.6, 0.037, 3.2, 0.21, 12.5], "160 to 180": [9.2, 0.023, 1.7, 0.14, 8.1], "180 to 200": [3.6, 0.008, 0.2, 0.06, 6.2], "200 to 220": [1.7, 0.003, 0.0, 0.04, 3.5], "220 to 240": [0.4, 0.001, 0.0, 0.02, 0.6]}}, "dielectric_response": {"method": "Perturbation theory in r²SCAN+rVV10 by our DFT code, on one shifted k-point, with the ions' part from the harmonic modes at Γ. One soft mode can dominate that part in a cell, so these are medians over cells 2, 3 and 6.", "known_error": "These weren't checked against measurements, and defect levels in a quenched cell's gap can inflate them. In 99 chalcogenide cells the electronic constant was a median 6% above that of a method in VASP, and the static one 9%. In cells 2, 3 and 6, the program warned that the k-points may be too few for this response.", "electronic_dielectric_constant": 16.1, "static_dielectric_constant": 39.1, "mean_born_charges_e": {"In": 2.92, "Se": -2.08, "Te": -0.41}}, "run_times": ["r²SCAN+rVV10 relaxation, perturbation theory with a field and Allen–Feldman sums in our DFT code, 4 runs (97 to 103 atoms): 2,730 to 3,773 s each on 16 vCPUs (AMD EPYC).", "r²SCAN+rVV10 relaxation, perturbation theory and Allen–Feldman sums in our DFT code, 3 runs (97 to 103 atoms): 2,715 to 2,776 s each on 16 vCPUs (AMD EPYC)."]}